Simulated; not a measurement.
{"formula": "Ti3Co2Rh", "space_group": "P4/mmm", "property": "electric field gradients and quadrupole couplings", "method": {"name": "r²SCAN", "program": "dft", "known_error": "In our tests on 74 crystals, none a known magnet or with a U, 83 quadrupole couplings lay typically 10% from the measured ones, but small ones can be far off, and in four salts with nearly degenerate d orbitals Fe's Mössbauer splittings were mostly 1.6 to 3 times too large."}, "notes": ["The gradients are for atoms at rest. Vzz is the tensor's principal value of largest size. A coupling is the size of eQVzz/h, for the isotope's tabulated quadrupole moment Q (Stone, IAEA, INDC(NDS)-0833, 2021). A site's number counts its element's sites in the structure's order.", "The gradients are those of the magnetic state, whose order, uneven filling of the orbitals or slight distortion can give a site a gradient or an asymmetry that the structure's symmetry forbids. Where it makes a site's atoms differ, the largest is given. An NQR line leaves out the hyperfine field of that order, which would split it.", "The remaining notes are on the crystal's structure and ground state.", "r²SCAN can give a metal moments that are too large, or that the real one lacks, and can choose the wrong order."], "caution": "Some of these results are doubtful; see the notes after them.", "structure": {"cell": {"a": 3.019, "c": 9.1}, "sites": [["Ti", "1a", 0, 0, 0], ["Ti", "2g", 0, 0, 0.3238], ["Co", "2h", 0.5, 0.5, 0.1655], ["Rh", "1d", 0.5, 0.5, 0.5]], "relaxed_in": "r²SCAN", "starting_structure": "a calculated one from the Alexandria database"}, "values": {"sites": {"Ti1": {"Vzz_1e21_V_per_m2": -0.58, "asymmetry": 0.0, "isotope": "49Ti", "quadrupole_coupling_size_MHz": 3.48, "highest_NQR_line_MHz": 0.745}, "Ti2": {"Vzz_1e21_V_per_m2": 0.11, "asymmetry": 0.0, "isotope": "49Ti", "quadrupole_coupling_size_MHz": 0.637, "highest_NQR_line_MHz": 0.137}, "Co": {"Vzz_1e21_V_per_m2": 0.93, "asymmetry": 0.0, "Vzz_axis": "along c", "isotope": "59Co", "quadrupole_coupling_size_MHz": 9.44, "highest_NQR_line_MHz": 2.02}, "Rh": {"Vzz_1e21_V_per_m2": -2.92, "asymmetry": 0.0}}}, "ground_state": {"method": "r²SCAN", "program": "dft", "energy_above_hull_meV_per_atom": 0, "magnetic_order": "ferromagnetic"}, "notes_on_the_results": {"notes": ["By Löwdin's projections, Co's d orbitals hold 7.77 electrons, and dxy + dx²−y² − (dxz + dyz)/2 − dz² is −0.02, with z along the axis of Vzz. These counts move charge from anions to cations, so they compare only between sites with like neighbours, and to about 0.03 electron. A positive imbalance makes Vzz more positive, but uneven p orbitals, which aren't counted, often outweigh it.", "At Ti1, Ti2 and Rh, a coarser mesh of k-points may change the gradient by up to a quarter, or by 0.04 × 10²¹ V/m² where it is small."]}, "run_times": {"this_property": ["r²SCAN single point with electric field gradients, 2 runs (6 atoms, spin-polarised): 29 s (2,250 k-points) and 47 s (4,704 k-points) on 16 vCPUs (AMD EPYC).", "r²SCAN single point (6 atoms, 1,024 k-points, spin-polarised): 55 s on 4 vCPUs (AMD EPYC).", "Together these used 24 vCPU-minutes."]}}